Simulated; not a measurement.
{"formula": "AgGaS2", "space_group": "I-42d", "property": "point defect", "of": {"defect": "Ag vacancy"}, "method": {"name": "HSE06 supercell at one k-point, with the atoms held where r²SCAN left them after a search in PBEsol, and corrected for its size", "program": "VASP 6.6.1, with our DFT code for the band gap and the permittivities, and pydefect 0.10.1 for the correction", "known_error": "This sort of defect wasn't checked systematically, but donors' levels deeper than 0.1 eV were 0.3 eV from measured ones on average, and anion vacancies' 0.5 eV."}, "notes": ["Charges from +1 to −1 were calculated, in a supercell of 48 atoms whose images lie 10.5 Å apart. There, at one mean-value k-point, away from Γ, VASP relaxed eight defect structures with PBEsol, and then, with r²SCAN, the best at each charge that the defect held. A relaxation stops, often at its first step in the second functional, once it is predicted to gain under 4 meV more in the first or 8 meV in the second, and that gain is counted. One that runs out of steps may have up to 50 meV left. The size correction (after Kumagai and Oba) uses a static permittivity of 9.0 to 9.1 by axis.", "A shallow level's depth isn't the hybrid's own, since the model takes its mass and permittivity from the study in r²SCAN.", "The remaining notes are on the crystal's structure and ground state.", "r²SCAN puts Cu's and Ag's filled d levels too high, so such a compound's gap is typically 0.6 to 1.1 eV too narrow, and can close."], "caution": "Some of these results are doubtful; see the notes after them.", "values": {"host_band_gap_eV": 2.25, "stable_charges": [0, -1], "transition_levels": [{"charges": "0/-1", "above_valence_band_eV": 0.11, "below_conduction_band_eV": 2.14, "kind": "shallow acceptor"}]}, "structure": {"cell": {"a": 5.756, "c": 10.391}, "sites": [["Ag", "4a", 0, 0, 0], ["Ga", "4b", 0, 0, 0.5], ["S", "8d", 0.2893, 0.25, 0.125]], "relaxed_in": "r²SCAN", "starting_structure": "a measured one from the Crystallography Open Database"}, "ground_state": {"method": "r²SCAN", "program": "our DFT code", "energy_above_hull_meV_per_atom": 0, "magnetic_order": "none"}, "notes_on_the_results": {"notes": ["VASP then ran HSE06 on three of the defect's structures and on the perfect cell, with the atoms held. Those are the states that were stable in r²SCAN or might become so, and the hybrid hasn't tested any other charge. The valence-band top is the perfect cell's highest level, moved by r²SCAN's step from its k-point to the true top, and the gap of 2.2 eV is HSE06's by our DFT code.", "As the Fermi level rises through the gap, the defect's charge goes from 0 to −1. (0/−1) is shallow: no deeper state of its hole was found, and a hydrogen-like model with a calculated band mass of 0.66 free-electron masses binds it by roughly 0.11 eV. No positive state was found to be stable in the gap (though the crossing (+1/−1) lies only 0.01 eV inside the valence band).", "Counting from the valence-band top, the study from r²SCAN's energies, in the same gap, has (0/−1) shallow, about 0.11 eV from the valence-band top by a hydrogen-like model.", "At a charge of −1, its 4 nearest S (at first 2.56 Å away) move about 0.1 Å inwards.", "In HSE06 some of the charge is in a band at a charge of 0, so that state is left out.", "These further numbers aren't settled. A state at a charge of 0 isn't counted, since some of the charge is in a band. If it is counted, then by HSE06's own states, at +1, 0 and −1, (0/−1) lies 0.10 eV above the valence-band top. The energy of so spread a hole depends on the cell. At its one k-point, the perfect crystal's highest filled level lies 0.20 eV below the valence-band top, and the hole gains up to 0.13 eV by exchange with itself."]}, "run_times": {"this_property": ["Our DFT code, r²SCAN single point (8 atoms, 75 k-points): 6 s on 4 vCPUs (AMD EPYC).", "Our DFT code, HSE06 single point with band energies (8 atoms, 75 k-points, bands at 1 k-point): 32 s on 16 vCPUs (AMD EPYC).", "Our DFT code, r²SCAN single point with band energies (8 atoms, 5×5×5 k-mesh, bands at 4 k-points): 8 s on 4 vCPUs (AMD EPYC).", "Our DFT code, r²SCAN DFPT Γ-point phonons, permittivity and Born charges with their ground state (8 atoms, 5×5×5 k-mesh, further k-points of its own for the field's response): 34 s on 16 vCPUs (AMD EPYC).", "pydefect, finite-size charge corrections, 12 runs: 2 to 3 s each on 4 vCPUs, summing to 26 s.", "Its runs, timed or not, include those on the perfect crystal, and the semilocal search for the defect's structures."]}}